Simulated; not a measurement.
{"material": "amorphous Hf₀.₆La₀.₄O₁.₃₁N₀.₃₃ on GaN", "family": "amorphous insulators on GaN and silicon carbide", "design": {"channel": "GaN", "host": "Hf", "guest": "La", "share": 0.4, "nitrogen": 0.2}, "what": "one periodic stack of amorphous Hf₀.₆La₀.₄O₁.₃₁N₀.₃₃ and GaN(0001), with two interfaces", "formula": "Ga120Hf24La16H18N134O60", "method": "Quenched from the melt with the learned potential PET-MAD, and partly relaxed in r²SCAN with the channel's inner planes held. The barriers use this stack's line-up, HSE06 edges for the channel, and dielectric-dependent PBE0 edges for the vibrating glass. The channel is two mirrored halves, whose backs are capped with hydrogen and face each other across a gap.", "check_against_measurements": {"summary": "Barriers for holes were compared with 18 photoemission values from three groups, mostly of simple oxides on GaN. A change of insulator within one group's values was 0.63 eV off, against 1.03 eV for predicting no change, but among the metal oxides alone it was hardly better than predicting no change. Barriers for electrons failed the same check (1.6 eV off, no better than no change), and oxynitrides, the interface's own dipole and the other properties are unchecked.", "properties": {"barrier for holes": {"bar": "missed, with an error in a change of 0.63 eV, where 0.5 was allowed and predicting no change gives 1.03", "least_change_taken_as_resolved": "0.65 eV"}}, "failed": {"barrier for electrons": "an error in a change of 1.63 eV, against a bar of 0.50 and 1.60 for predicting no change"}}, "known_limit": "Against 12 measured cases on GaN and SiC, ten of this method's conduction edges were within about 0.8 eV, as often high as low. MgO's was about 3 eV too low, and that of an oxide of Al and Ti 1.5 eV too high. So a change in the barrier for electrons between insulators was no better than predicting none.", "caveats": ["By our own rule, a cell is partly crystallised if its cations' strongest Bragg peak is over half a perfect crystal's. Glassy ones have 0.15 to 0.4 of it, and some lie between.", "The hybrid's gaps of these glasses can miss those of real films by about 2 eV either way. Silica's is 9.9 eV against a measured 8.9 (Afanas'ev and Stesmans, 2000), and MgO's barriers on GaN are 2.3 eV for holes and 0.1 for electrons, against a measured 1.2 and 2.8 (Supardan and colleagues, 2019)."], "against_photoemission": "This very pair wasn't compared. In the check's HfO₂ on GaN, the barrier for holes is 0.31 eV above the median of 2 series of measurements (whose values span 1.3 eV). Nitrogen moves the valence edge, and this design may miss by another amount.", "quench_ps": 13.8, "partly_crystallised": false, "strongest_bragg_peak_of_the_cations": 0.331, "barriers_ev": {"electrons": 0.973, "holes": 0.287}, "r2scan_gap_at_one_k_point_ev": 2.264, "largest_force_left_ev_angstrom": 0.112, "structure_from_learned_potential": {"lattice_angstrom": [[9.567, 5.524, 0.0], [-9.567, 5.524, 0.0], [0.0, 0.0, 47.545]], "sites_fractional": [["Ga", 0.0055, 0.5021, 0.5893], ["Ga", 0.1677, 0.8333, 0.5888], ["Ga", 0.006, 0.0012, 0.5932], ["Ga", 0.1648, 0.3311, 0.5897], ["Ga", 0.3377, 0.6703, 0.5889], ["Ga", 0.3365, 0.1701, 0.5906], ["Ga", 0.5055, 0.5033, 0.5906], ["Ga", 0.6719, 0.8368, 0.5908], ["Ga", 0.5042, 0.004, 0.5881], ["Ga", 0.6688, 0.3348, 0.5896], ["Ga", 0.838, 0.6712, 0.5906], ["Ga", 0.8336, 0.1685, 0.5883], ["N", 0.1702, 0.6688, 0.5758], ["N", 0.3348, 0.0018, 0.5767], ["N", 0.1685, 0.1663, 0.577], ["N", 0.3354, 0.4999, 0.5778], ["N", 0.5058, 0.8369, 0.5763], ["N", 0.5041, 0.337, 0.5764], ["N", 0.671, 0.6689, 0.5768], ["N", 0.8396, 0.0025, 0.5772], ["N", 0.6685, 0.1703, 0.5757], ["N", 0.8359, 0.5032, 0.5772], ["N", 0.0023, 0.8358, 0.577], ["N", 0.0008, 0.3345, 0.5757], ["Ga", 0.1669, 0.6669, 0.535], ["Ga", 0.3334, 0.0006, 0.5355], ["Ga", 0.1664, 0.1659, 0.536], ["Ga", 0.3337, 0.4995, 0.5359], ["Ga", 0.5013, 0.8337, 0.5353], ["Ga", 0.5005, 0.3339, 0.5356], ["Ga", 0.6673, 0.6668, 0.5358], ["Ga", 0.8346, 0.9998, 0.536], ["Ga", 0.6671, 0.1675, 0.5348], ["Ga", 0.8335, 0.5007, 0.5358], ["Ga", 0.9998, 0.8341, 0.5357], ["Ga", 0.0003, 0.3336, 0.5351], ["N", 0.0, 0.5, 0.522], ["N", 0.1667, 0.8333, 0.522], ["N", 0.0, 0.0, 0.522], ["N", 0.1667, 0.3333, 0.522], ["N", 0.3333, 0.6667, 0.522], ["N", 0.3333, 0.1667, 0.522], ["N", 0.5, 0.5, 0.522], ["N", 0.6667, 0.8333, 0.522], ["N", 0.5, 0.0, 0.522], ["N", 0.6667, 0.3333, 0.522], ["N", 0.8333, 0.6667, 0.522], ["N", 0.8333, 0.1667, 0.522], ["Ga", 0.0, 0.5, 0.4809], ["Ga", 0.1667, 0.8333, 0.4809], ["Ga", 0.0, 0.0, 0.4809], ["Ga", 0.1667, 0.3333, 0.4809], ["Ga", 0.3333, 0.6667, 0.4809], ["Ga", 0.3333, 0.1667, 0.4809], ["Ga", 0.5, 0.5, 0.4809], ["Ga", 0.6667, 0.8333, 0.4809], ["Ga", 0.5, 0.0, 0.4809], ["Ga", 0.6667, 0.3333, 0.4809], ["Ga", 0.8333, 0.6667, 0.4809], ["Ga", 0.8333, 0.1667, 0.4809], ["N", 0.1667, 0.6667, 0.4674], ["N", 0.3333, 1.0, 0.4674], ["N", 0.1667, 0.1667, 0.4674], ["N", 0.3333, 0.5, 0.4674], ["N", 0.5, 0.8333, 0.4674], ["N", 0.5, 0.3333, 0.4674], ["N", 0.6667, 0.6667, 0.4674], ["N", 0.8333, 1.0, 0.4674], ["N", 0.6667, 0.1667, 0.4674], ["N", 0.8333, 0.5, 0.4674], ["N", 0.0, 0.8333, 0.4674], ["N", 1.0, 0.3333, 0.4674], ["Ga", 0.1667, 0.6667, 0.4263], ["Ga", 0.3333, 1.0, 0.4263], ["Ga", 0.1667, 0.1667, 0.4263], ["Ga", 0.3333, 0.5, 0.4263], ["Ga", 0.5, 0.8333, 0.4263], ["Ga", 0.5, 0.3333, 0.4263], ["Ga", 0.6667, 0.6667, 0.4263], ["Ga", 0.8333, 1.0, 0.4263], ["Ga", 0.6667, 0.1667, 0.4263], ["Ga", 0.8333, 0.5, 0.4263], ["Ga", 0.0, 0.8333, 0.4263], ["Ga", 1.0, 0.3333, 0.4263], ["N", 0.0, 0.5, 0.4128], ["N", 0.1667, 0.8333, 0.4128], ["N", 0.0, 0.0, 0.4128], ["N", 0.1667, 0.3333, 0.4128], ["N", 0.3333, 0.6667, 0.4128], ["N", 0.3333, 0.1667, 0.4128], ["N", 0.5, 0.5, 0.4128], ["N", 0.6667, 0.8333, 0.4128], ["N", 0.5, 0.0, 0.4128], ["N", 0.6667, 0.3333, 0.4128], ["N", 0.8333, 0.6667, 0.4128], ["N", 0.8333, 0.1667, 0.4128], ["Ga", 0.0, 0.5, 0.3716], ["Ga", 0.1667, 0.8333, 0.3716], ["Ga", 0.0, 0.0, 0.3716], ["Ga", 0.1667, 0.3333, 0.3716], ["Ga", 0.3333, 0.6667, 0.3716], ["Ga", 0.3333, 0.1667, 0.3716], ["Ga", 0.5, 0.5, 0.3716], ["Ga", 0.6667, 0.8333, 0.3716], ["Ga", 0.5, 0.0, 0.3716], ["Ga", 0.6667, 0.3333, 0.3716], ["Ga", 0.8333, 0.6667, 0.3716], ["Ga", 0.8333, 0.1667, 0.3716], ["N", 0.1667, 0.6667, 0.3582], ["N", 0.3333, 1.0, 0.3582], ["N", 0.1667, 0.1667, 0.3582], ["N", 0.3333, 0.5, 0.3582], ["N", 0.5, 0.8333, 0.3582], ["N", 0.5, 0.3333, 0.3582], ["N", 0.6667, 0.6667, 0.3582], ["N", 0.8333, 1.0, 0.3582], ["N", 0.6667, 0.1667, 0.3582], ["N", 0.8333, 0.5, 0.3582], ["N", 0.0, 0.8333, 0.3582], ["N", 1.0, 0.3333, 0.3582], ["H", 0.3333, 1.0, 0.3367], ["H", 0.1667, 0.1667, 0.3367], ["H", 0.3333, 0.5, 0.3367], ["H", 0.5, 0.8333, 0.3367], ["H", 0.6667, 0.6667, 0.3367], ["H", 0.6667, 0.1667, 0.3367], ["H", 0.8333, 0.5, 0.3367], ["H", 0.0, 0.8333, 0.3367], ["H", 1.0, 0.3333, 0.3367], ["Ga", 0.9954, 0.4975, 0.9993], ["Ga", 0.1647, 0.831, 0.0024], ["Ga", 0.9962, 0.9977, 0.0028], ["Ga", 0.162, 0.3304, 0.9975], ["Ga", 0.3302, 0.6661, 0.9956], ["Ga", 0.3299, 0.1622, 0.0032], ["Ga", 0.4998, 0.4991, 0.9994], ["Ga", 0.6602, 0.8274, 0.002], ["Ga", 0.4945, 0.9976, 0.0011], ["Ga", 0.6661, 0.3346, 0.0026], ["Ga", 0.8336, 0.6673, 0.9971], ["Ga", 0.8229, 0.1632, 0.9999], ["N", 0.1648, 0.6621, 0.0125], ["N", 0.3295, 0.9968, 0.0154], ["N", 0.1621, 0.1669, 0.0138], ["N", 0.33, 0.4988, 0.0111], ["N", 0.4934, 0.8289, 0.013], ["N", 0.4964, 0.3326, 0.014], ["N", 0.6658, 0.6627, 0.0131], ["N", 0.8285, 0.9982, 0.0136], ["N", 0.6618, 0.1649, 0.0148], ["N", 0.8342, 0.5032, 0.0135], ["N", 0.9962, 0.8311, 0.0139], ["N", 0.9956, 0.3294, 0.0122], ["Ga", 0.1672, 0.6653, 0.0541], ["Ga", 0.3332, 0.9995, 0.0557], ["Ga", 0.166, 0.1677, 0.055], ["Ga", 0.3328, 0.5003, 0.0533], ["Ga", 0.4981, 0.832, 0.0543], ["Ga", 0.4999, 0.334, 0.0551], ["Ga", 0.6672, 0.6655, 0.0544], ["Ga", 0.8325, 0.0002, 0.055], ["Ga", 0.6663, 0.1663, 0.0552], ["Ga", 0.8345, 0.5015, 0.0545], ["Ga", 0.9989, 0.8321, 0.0549], ["Ga", 0.9999, 0.333, 0.0539], ["N", 0.0, 0.5, 0.0681], ["N", 0.1667, 0.8333, 0.0681], ["N", 0.0, 0.0, 0.0681], ["N", 0.1667, 0.3333, 0.0681], ["N", 0.3333, 0.6667, 0.0681], ["N", 0.3333, 0.1667, 0.0681], ["N", 0.5, 0.5, 0.0681], ["N", 0.6667, 0.8333, 0.0681], ["N", 0.5, 0.0, 0.0681], ["N", 0.6667, 0.3333, 0.0681], ["N", 0.8333, 0.6667, 0.0681], ["N", 0.8333, 0.1667, 0.0681], ["Ga", 0.0, 0.5, 0.1093], ["Ga", 0.1667, 0.8333, 0.1093], ["Ga", 0.0, 0.0, 0.1093], ["Ga", 0.1667, 0.3333, 0.1093], ["Ga", 0.3333, 0.6667, 0.1093], ["Ga", 0.3333, 0.1667, 0.1093], ["Ga", 0.5, 0.5, 0.1093], ["Ga", 0.6667, 0.8333, 0.1093], ["Ga", 0.5, 0.0, 0.1093], ["Ga", 0.6667, 0.3333, 0.1093], ["Ga", 0.8333, 0.6667, 0.1093], ["Ga", 0.8333, 0.1667, 0.1093], ["N", 0.1667, 0.6667, 0.1227], ["N", 0.3333, 1.0, 0.1227], ["N", 0.1667, 0.1667, 0.1227], ["N", 0.3333, 0.5, 0.1227], ["N", 0.5, 0.8333, 0.1227], ["N", 0.5, 0.3333, 0.1227], ["N", 0.6667, 0.6667, 0.1227], ["N", 0.8333, 1.0, 0.1227], ["N", 0.6667, 0.1667, 0.1227], ["N", 0.8333, 0.5, 0.1227], ["N", 0.0, 0.8333, 0.1227], ["N", 1.0, 0.3333, 0.1227], ["Ga", 0.1667, 0.6667, 0.1639], ["Ga", 0.3333, 1.0, 0.1639], ["Ga", 0.1667, 0.1667, 0.1639], ["Ga", 0.3333, 0.5, 0.1639], ["Ga", 0.5, 0.8333, 0.1639], ["Ga", 0.5, 0.3333, 0.1639], ["Ga", 0.6667, 0.6667, 0.1639], ["Ga", 0.8333, 1.0, 0.1639], ["Ga", 0.6667, 0.1667, 0.1639], ["Ga", 0.8333, 0.5, 0.1639], ["Ga", 0.0, 0.8333, 0.1639], ["Ga", 1.0, 0.3333, 0.1639], ["N", 0.0, 0.5, 0.1773], ["N", 0.1667, 0.8333, 0.1773], ["N", 0.0, 0.0, 0.1773], ["N", 0.1667, 0.3333, 0.1773], ["N", 0.3333, 0.6667, 0.1773], ["N", 0.3333, 0.1667, 0.1773], ["N", 0.5, 0.5, 0.1773], ["N", 0.6667, 0.8333, 0.1773], ["N", 0.5, 0.0, 0.1773], ["N", 0.6667, 0.3333, 0.1773], ["N", 0.8333, 0.6667, 0.1773], ["N", 0.8333, 0.1667, 0.1773], ["Ga", 0.0, 0.5, 0.2185], ["Ga", 0.1667, 0.8333, 0.2185], ["Ga", 0.0, 0.0, 0.2185], ["Ga", 0.1667, 0.3333, 0.2185], ["Ga", 0.3333, 0.6667, 0.2185], ["Ga", 0.3333, 0.1667, 0.2185], ["Ga", 0.5, 0.5, 0.2185], ["Ga", 0.6667, 0.8333, 0.2185], ["Ga", 0.5, 0.0, 0.2185], ["Ga", 0.6667, 0.3333, 0.2185], ["Ga", 0.8333, 0.6667, 0.2185], ["Ga", 0.8333, 0.1667, 0.2185], ["N", 0.1667, 0.6667, 0.232], ["N", 0.3333, 1.0, 0.232], ["N", 0.1667, 0.1667, 0.232], ["N", 0.3333, 0.5, 0.232], ["N", 0.5, 0.8333, 0.232], ["N", 0.5, 0.3333, 0.232], ["N", 0.6667, 0.6667, 0.232], ["N", 0.8333, 1.0, 0.232], ["N", 0.6667, 0.1667, 0.232], ["N", 0.8333, 0.5, 0.232], ["N", 0.0, 0.8333, 0.232], ["N", 1.0, 0.3333, 0.232], ["H", 0.3333, 1.0, 0.2534], ["H", 0.1667, 0.1667, 0.2534], ["H", 0.3333, 0.5, 0.2534], ["H", 0.5, 0.8333, 0.2534], ["H", 0.6667, 0.6667, 0.2534], ["H", 0.6667, 0.1667, 0.2534], ["H", 0.8333, 0.5, 0.2534], ["H", 0.0, 0.8333, 0.2534], ["H", 1.0, 0.3333, 0.2534], ["O", 0.5001, 0.4937, 0.9593], ["O", 0.4953, 0.2662, 0.9203], ["La", 0.4916, 0.7971, 0.839], ["Hf", 0.8564, 0.4963, 0.6507], ["O", 0.6721, 0.6278, 0.8928], ["N", 0.2533, 0.2535, 0.7543], ["La", 0.5269, 0.4871, 0.8486], ["La", 0.8912, 0.092, 0.8266], ["Hf", 0.6075, 0.1722, 0.9404], ["Hf", 0.3425, 0.8457, 0.6478], ["Hf", 0.7233, 0.0813, 0.8919], ["O", 0.8162, 0.707, 0.7666], ["La", 0.3901, 0.9302, 0.7753], ["O", 0.7956, 0.0689, 0.6786], ["O", 0.0756, 0.4502, 0.905], ["N", 0.7983, 0.1495, 0.9593], ["O", 0.9341, 0.1412, 0.9113], ["N", 0.9963, 0.34, 0.8498], ["O", 0.7098, 0.3437, 0.85], ["O", 0.7037, 0.9008, 0.9087], ["O", 0.2112, 0.1563, 0.9137], ["Hf", 0.1481, 0.9866, 0.9427], ["O", 0.1386, 0.2588, 0.8078], ["O", 0.9323, 0.5977, 0.8888], ["Hf", 0.5024, 0.3368, 0.6535], ["Hf", 0.4082, 0.0291, 0.7029], ["Hf", 0.008, 0.8622, 0.762], ["O", 0.9843, 0.986, 0.9616], ["O", 0.8273, 0.3289, 0.6747], ["N", 0.6823, 0.0512, 0.8511], ["O", 0.0047, 0.5066, 0.6276], ["N", 0.5179, 0.9534, 0.6809], ["O", 0.671, 0.3409, 0.9642], ["Hf", 0.8266, 0.9697, 0.7124], ["La", 0.208, 0.0957, 0.8196], ["Hf", 0.9448, 0.3111, 0.7063], ["O", 0.3455, 0.5464, 0.8485], ["O", 0.6779, 0.3338, 0.6299], ["N", 0.0283, 0.0146, 0.8522], ["Hf", 0.143, 0.6932, 0.7074], ["La", 0.5106, 0.6749, 0.928], ["Hf", 0.6665, 0.1324, 0.6574], ["O", 0.5724, 0.4759, 0.743], ["O", 0.6301, 0.7232, 0.8238], ["O", 0.7991, 0.3557, 0.7341], ["O", 0.6691, 0.0624, 0.7939], ["O", 0.3432, 0.2589, 0.8571], ["N", 0.2203, 0.9346, 0.6833], ["La", 0.3577, 0.0889, 0.8855], ["La", 0.9312, 0.8175, 0.8814], ["O", 0.3395, 0.6884, 0.6274], ["O", 0.1792, 0.9139, 0.7857], ["Hf", 0.0546, 0.1883, 0.7661], ["O", 0.1706, 0.8336, 0.6286], ["O", 0.5321, 0.0351, 0.9047], ["O", 0.4853, 0.0152, 0.9633], ["O", 0.9824, 0.6508, 0.6794], ["La", 0.1591, 0.2967, 0.8801], ["La", 0.1453, 0.6792, 0.9291], ["O", 0.1636, 0.8383, 0.9636], ["Hf", 0.7787, 0.2237, 0.7647], ["N", 0.6449, 0.8387, 0.7312], ["O", 0.154, 0.3193, 0.9572], ["N", 0.07, 0.2422, 0.6856], ["La", 0.6016, 0.6687, 0.775], ["La", 0.1624, 0.4705, 0.8154], ["Hf", 0.3496, 0.3194, 0.9383], ["O", 0.3659, 0.2007, 0.628], ["O", 0.4846, 0.4334, 0.7988], ["O", 0.8564, 0.6785, 0.6315], ["O", 0.5157, 0.6615, 0.6795], ["La", 0.7325, 0.509, 0.9267], ["La", 0.2645, 0.4823, 0.663], ["O", 0.4173, 0.0451, 0.8321], ["O", 0.3579, 0.448, 0.9082], ["O", 0.2896, 0.7018, 0.6791], ["O", 0.8509, 0.8273, 0.682], ["Hf", 0.6769, 0.688, 0.6555], ["O", 0.995, 0.4869, 0.9596], ["N", 0.8792, 0.1516, 0.7381], ["O", 0.4165, 0.1238, 0.7397], ["O", 0.5994, 0.2461, 0.7855], ["O", 0.6628, 0.8235, 0.9629], ["N", 0.1027, 0.4998, 0.7136], ["O", 0.6899, 0.5112, 0.6736], ["O", 0.0319, 0.7298, 0.7366], ["Hf", 0.9753, 0.3196, 0.9374], ["O", 0.5096, 0.009, 0.6276], ["O", 0.1305, 0.3149, 0.6282], ["N", 0.7869, 0.2841, 0.9093], ["O", 0.5321, 0.197, 0.6782], ["O", 0.8408, 0.6698, 0.9586], ["Hf", 0.6183, 0.17, 0.8258], ["O", 0.8168, 0.1585, 0.6274], ["La", 0.2195, 0.1733, 0.7061], ["Hf", 0.8906, 0.4076, 0.8753], ["Hf", 0.0331, 0.8527, 0.6569], ["O", 0.6822, 0.8217, 0.6287], ["O", 0.9567, 0.3053, 0.785], ["Hf", 0.9746, 0.1473, 0.6487], ["O", 0.3302, 0.6731, 0.956], ["O", 0.3043, 0.1494, 0.9645], ["O", 0.5297, 0.5129, 0.6301], ["O", 0.3727, 0.7385, 0.7985], ["O", 0.3734, 0.3559, 0.6797], ["O", 0.3476, 0.8364, 0.7282], ["O", 0.007, 0.9927, 0.732], ["Hf", 0.4839, 0.7882, 0.7043], ["Hf", 0.462, 0.3107, 0.7653], ["N", 0.1444, 0.8862, 0.9066], ["La", 0.7871, 0.5531, 0.7215], ["Hf", 0.8195, 0.9898, 0.9442], ["N", 0.0189, 0.0008, 0.6339], ["O", 0.9807, 0.008, 0.7872]]}, "structure_after_r2scan": {"lattice_angstrom": [[9.567, 5.524, 0.0], [-9.567, 5.524, 0.0], [0.0, 0.0, 47.545]], "sites_fractional": [["Ga", 0.0059, 0.5016, 0.5893], ["Ga", 0.1682, 0.8328, 0.589], ["Ga", 0.0072, 0.0013, 0.5935], ["Ga", 0.1653, 0.3309, 0.5895], ["Ga", 0.3383, 0.6702, 0.5889], ["Ga", 0.3376, 0.1699, 0.5908], ["Ga", 0.5063, 0.5029, 0.5908], ["Ga", 0.6726, 0.836, 0.5909], ["Ga", 0.5047, 0.0033, 0.5885], ["Ga", 0.6697, 0.3348, 0.5898], ["Ga", 0.8385, 0.6704, 0.5909], ["Ga", 0.8339, 0.168, 0.5884], ["N", 0.1707, 0.6685, 0.5758], ["N", 0.3355, 0.0012, 0.5768], ["N", 0.1697, 0.1663, 0.577], ["N", 0.3364, 0.4999, 0.5778], ["N", 0.5067, 0.8368, 0.5763], ["N", 0.505, 0.3369, 0.5765], ["N", 0.6717, 0.6683, 0.5769], ["N", 0.8403, 0.0022, 0.5773], ["N", 0.6688, 0.1697, 0.5758], ["N", 0.8367, 0.503, 0.5771], ["N", 0.0029, 0.8356, 0.5772], ["N", 0.001, 0.3341, 0.5757], ["Ga", 0.167, 0.6669, 0.5352], ["Ga", 0.3335, 0.0006, 0.5357], ["Ga", 0.1665, 0.1658, 0.5361], ["Ga", 0.3339, 0.4996, 0.536], ["Ga", 0.5015, 0.8339, 0.5355], ["Ga", 0.5006, 0.3339, 0.5357], ["Ga", 0.6674, 0.6668, 0.5359], ["Ga", 0.8348, 0.9998, 0.5362], ["Ga", 0.667, 0.1674, 0.535], ["Ga", 0.8336, 0.5007, 0.5359], ["Ga", 0.9999, 0.8341, 0.5359], ["Ga", 0.0002, 0.3335, 0.5351], ["N", 0.0, 0.5, 0.522], ["N", 0.1667, 0.8333, 0.522], ["N", 0.0, 0.0, 0.522], ["N", 0.1667, 0.3333, 0.522], ["N", 0.3333, 0.6667, 0.522], ["N", 0.3333, 0.1667, 0.522], ["N", 0.5, 0.5, 0.522], ["N", 0.6667, 0.8333, 0.522], ["N", 0.5, 0.0, 0.522], ["N", 0.6667, 0.3333, 0.522], ["N", 0.8333, 0.6667, 0.522], ["N", 0.8333, 0.1667, 0.522], ["Ga", 0.0, 0.5, 0.4809], ["Ga", 0.1667, 0.8333, 0.4809], ["Ga", 0.0, 0.0, 0.4809], ["Ga", 0.1667, 0.3333, 0.4809], ["Ga", 0.3333, 0.6667, 0.4809], ["Ga", 0.3333, 0.1667, 0.4809], ["Ga", 0.5, 0.5, 0.4809], ["Ga", 0.6667, 0.8333, 0.4809], ["Ga", 0.5, 0.0, 0.4809], ["Ga", 0.6667, 0.3333, 0.4809], ["Ga", 0.8333, 0.6667, 0.4809], ["Ga", 0.8333, 0.1667, 0.4809], ["N", 0.1667, 0.6667, 0.4674], ["N", 0.3333, 1.0, 0.4674], ["N", 0.1667, 0.1667, 0.4674], ["N", 0.3333, 0.5, 0.4674], ["N", 0.5, 0.8333, 0.4674], ["N", 0.5, 0.3333, 0.4674], ["N", 0.6667, 0.6667, 0.4674], ["N", 0.8333, 1.0, 0.4674], ["N", 0.6667, 0.1667, 0.4674], ["N", 0.8333, 0.5, 0.4674], ["N", 0.0, 0.8333, 0.4674], ["N", 1.0, 0.3333, 0.4674], ["Ga", 0.1667, 0.6667, 0.4263], ["Ga", 0.3333, 1.0, 0.4263], ["Ga", 0.1667, 0.1667, 0.4263], ["Ga", 0.3333, 0.5, 0.4263], ["Ga", 0.5, 0.8333, 0.4263], ["Ga", 0.5, 0.3333, 0.4263], ["Ga", 0.6667, 0.6667, 0.4263], ["Ga", 0.8333, 1.0, 0.4263], ["Ga", 0.6667, 0.1667, 0.4263], ["Ga", 0.8333, 0.5, 0.4263], ["Ga", 0.0, 0.8333, 0.4263], ["Ga", 1.0, 0.3333, 0.4263], ["N", 0.0, 0.5, 0.4128], ["N", 0.1667, 0.8333, 0.4128], ["N", 0.0, 0.0, 0.4128], ["N", 0.1667, 0.3333, 0.4128], ["N", 0.3333, 0.6667, 0.4128], ["N", 0.3333, 0.1667, 0.4128], ["N", 0.5, 0.5, 0.4128], ["N", 0.6667, 0.8333, 0.4128], ["N", 0.5, 0.0, 0.4128], ["N", 0.6667, 0.3333, 0.4128], ["N", 0.8333, 0.6667, 0.4128], ["N", 0.8333, 0.1667, 0.4128], ["Ga", 0.0, 0.5, 0.3716], ["Ga", 0.1667, 0.8333, 0.3716], ["Ga", 0.0, 0.0, 0.3716], ["Ga", 0.1667, 0.3333, 0.3716], ["Ga", 0.3333, 0.6667, 0.3716], ["Ga", 0.3333, 0.1667, 0.3716], ["Ga", 0.5, 0.5, 0.3716], ["Ga", 0.6667, 0.8333, 0.3716], ["Ga", 0.5, 0.0, 0.3716], ["Ga", 0.6667, 0.3333, 0.3716], ["Ga", 0.8333, 0.6667, 0.3716], ["Ga", 0.8333, 0.1667, 0.3716], ["N", 0.1667, 0.6667, 0.3582], ["N", 0.3333, 1.0, 0.3582], ["N", 0.1667, 0.1667, 0.3582], ["N", 0.3333, 0.5, 0.3582], ["N", 0.5, 0.8333, 0.3582], ["N", 0.5, 0.3333, 0.3582], ["N", 0.6667, 0.6667, 0.3582], ["N", 0.8333, 1.0, 0.3582], ["N", 0.6667, 0.1667, 0.3582], ["N", 0.8333, 0.5, 0.3582], ["N", 0.0, 0.8333, 0.3582], ["N", 1.0, 0.3333, 0.3582], ["H", 0.3333, 1.0, 0.3367], ["H", 0.1667, 0.1667, 0.3367], ["H", 0.3333, 0.5, 0.3367], ["H", 0.5, 0.8333, 0.3367], ["H", 0.6667, 0.6667, 0.3367], ["H", 0.6667, 0.1667, 0.3367], ["H", 0.8333, 0.5, 0.3367], ["H", 0.0, 0.8333, 0.3367], ["H", 1.0, 0.3333, 0.3367], ["Ga", 0.9947, 0.4975, 0.9993], ["Ga", 0.1647, 0.8322, 0.0023], ["Ga", 0.9955, 0.9977, 0.0025], ["Ga", 0.1618, 0.3311, 0.9975], ["Ga", 0.3295, 0.6669, 0.9956], ["Ga", 0.3298, 0.1627, 0.0031], ["Ga", 0.4998, 0.4999, 0.9993], ["Ga", 0.6603, 0.8278, 0.0016], ["Ga", 0.4948, 0.9986, 0.001], ["Ga", 0.6658, 0.3349, 0.0024], ["Ga", 0.8339, 0.6672, 0.9971], ["Ga", 0.8223, 0.1635, 0.9997], ["N", 0.1642, 0.6629, 0.0125], ["N", 0.3297, 0.9976, 0.0154], ["N", 0.1617, 0.1669, 0.0138], ["N", 0.33, 0.4996, 0.0112], ["N", 0.4936, 0.8295, 0.013], ["N", 0.4961, 0.3331, 0.0139], ["N", 0.6662, 0.6634, 0.0131], ["N", 0.8284, 0.9984, 0.0136], ["N", 0.6616, 0.1657, 0.0149], ["N", 0.8337, 0.5029, 0.0136], ["N", 0.9961, 0.8317, 0.0139], ["N", 0.9955, 0.3299, 0.0123], ["Ga", 0.1671, 0.6654, 0.0539], ["Ga", 0.3333, 0.9996, 0.0556], ["Ga", 0.1658, 0.1676, 0.0548], ["Ga", 0.3327, 0.5004, 0.0532], ["Ga", 0.4981, 0.8321, 0.0542], ["Ga", 0.4999, 0.3341, 0.0549], ["Ga", 0.6672, 0.6656, 0.0542], ["Ga", 0.8325, 0.0002, 0.0548], ["Ga", 0.6663, 0.1664, 0.0551], ["Ga", 0.8344, 0.5015, 0.0544], ["Ga", 0.9987, 0.8322, 0.0548], ["Ga", 0.9997, 0.3329, 0.0538], ["N", 0.0, 0.5, 0.0681], ["N", 0.1667, 0.8333, 0.0681], ["N", 0.0, 0.0, 0.0681], ["N", 0.1667, 0.3333, 0.0681], ["N", 0.3333, 0.6667, 0.0681], ["N", 0.3333, 0.1667, 0.0681], ["N", 0.5, 0.5, 0.0681], ["N", 0.6667, 0.8333, 0.0681], ["N", 0.5, 0.0, 0.0681], ["N", 0.6667, 0.3333, 0.0681], ["N", 0.8333, 0.6667, 0.0681], ["N", 0.8333, 0.1667, 0.0681], ["Ga", 0.0, 0.5, 0.1093], ["Ga", 0.1667, 0.8333, 0.1093], ["Ga", 0.0, 0.0, 0.1093], ["Ga", 0.1667, 0.3333, 0.1093], ["Ga", 0.3333, 0.6667, 0.1093], ["Ga", 0.3333, 0.1667, 0.1093], ["Ga", 0.5, 0.5, 0.1093], ["Ga", 0.6667, 0.8333, 0.1093], ["Ga", 0.5, 0.0, 0.1093], ["Ga", 0.6667, 0.3333, 0.1093], ["Ga", 0.8333, 0.6667, 0.1093], ["Ga", 0.8333, 0.1667, 0.1093], ["N", 0.1667, 0.6667, 0.1227], ["N", 0.3333, 1.0, 0.1227], ["N", 0.1667, 0.1667, 0.1227], ["N", 0.3333, 0.5, 0.1227], ["N", 0.5, 0.8333, 0.1227], ["N", 0.5, 0.3333, 0.1227], ["N", 0.6667, 0.6667, 0.1227], ["N", 0.8333, 1.0, 0.1227], ["N", 0.6667, 0.1667, 0.1227], ["N", 0.8333, 0.5, 0.1227], ["N", 0.0, 0.8333, 0.1227], ["N", 1.0, 0.3333, 0.1227], ["Ga", 0.1667, 0.6667, 0.1639], ["Ga", 0.3333, 1.0, 0.1639], ["Ga", 0.1667, 0.1667, 0.1639], ["Ga", 0.3333, 0.5, 0.1639], ["Ga", 0.5, 0.8333, 0.1639], ["Ga", 0.5, 0.3333, 0.1639], ["Ga", 0.6667, 0.6667, 0.1639], ["Ga", 0.8333, 1.0, 0.1639], ["Ga", 0.6667, 0.1667, 0.1639], ["Ga", 0.8333, 0.5, 0.1639], ["Ga", 0.0, 0.8333, 0.1639], ["Ga", 1.0, 0.3333, 0.1639], ["N", 0.0, 0.5, 0.1773], ["N", 0.1667, 0.8333, 0.1773], ["N", 0.0, 0.0, 0.1773], ["N", 0.1667, 0.3333, 0.1773], ["N", 0.3333, 0.6667, 0.1773], ["N", 0.3333, 0.1667, 0.1773], ["N", 0.5, 0.5, 0.1773], ["N", 0.6667, 0.8333, 0.1773], ["N", 0.5, 0.0, 0.1773], ["N", 0.6667, 0.3333, 0.1773], ["N", 0.8333, 0.6667, 0.1773], ["N", 0.8333, 0.1667, 0.1773], ["Ga", 0.0, 0.5, 0.2185], ["Ga", 0.1667, 0.8333, 0.2185], ["Ga", 0.0, 0.0, 0.2185], ["Ga", 0.1667, 0.3333, 0.2185], ["Ga", 0.3333, 0.6667, 0.2185], ["Ga", 0.3333, 0.1667, 0.2185], ["Ga", 0.5, 0.5, 0.2185], ["Ga", 0.6667, 0.8333, 0.2185], ["Ga", 0.5, 0.0, 0.2185], ["Ga", 0.6667, 0.3333, 0.2185], ["Ga", 0.8333, 0.6667, 0.2185], ["Ga", 0.8333, 0.1667, 0.2185], ["N", 0.1667, 0.6667, 0.232], ["N", 0.3333, 1.0, 0.232], ["N", 0.1667, 0.1667, 0.232], ["N", 0.3333, 0.5, 0.232], ["N", 0.5, 0.8333, 0.232], ["N", 0.5, 0.3333, 0.232], ["N", 0.6667, 0.6667, 0.232], ["N", 0.8333, 1.0, 0.232], ["N", 0.6667, 0.1667, 0.232], ["N", 0.8333, 0.5, 0.232], ["N", 0.0, 0.8333, 0.232], ["N", 1.0, 0.3333, 0.232], ["H", 0.3333, 1.0, 0.2534], ["H", 0.1667, 0.1667, 0.2534], ["H", 0.3333, 0.5, 0.2534], ["H", 0.5, 0.8333, 0.2534], ["H", 0.6667, 0.6667, 0.2534], ["H", 0.6667, 0.1667, 0.2534], ["H", 0.8333, 0.5, 0.2534], ["H", 0.0, 0.8333, 0.2534], ["H", 1.0, 0.3333, 0.2534], ["O", 0.4995, 0.4952, 0.9595], ["O", 0.4948, 0.269, 0.9204], ["La", 0.4932, 0.7964, 0.8387], ["Hf", 0.8578, 0.4953, 0.651], ["O", 0.6699, 0.6286, 0.8922], ["N", 0.2542, 0.2465, 0.754], ["La", 0.528, 0.4903, 0.8492], ["La", 0.8925, 0.1016, 0.8258], ["Hf", 0.6055, 0.1736, 0.9402], ["Hf", 0.3425, 0.8441, 0.648], ["Hf", 0.7187, 0.0808, 0.8914], ["O", 0.8164, 0.7061, 0.767], ["La", 0.3869, 0.9267, 0.7758], ["O", 0.7969, 0.0674, 0.6785], ["O", 0.0732, 0.4523, 0.9051], ["N", 0.7984, 0.1493, 0.9595], ["O", 0.9321, 0.1403, 0.9115], ["N", 0.9965, 0.3437, 0.8494], ["O", 0.705, 0.3434, 0.8507], ["O", 0.6978, 0.901, 0.9084], ["O", 0.21, 0.1593, 0.9139], ["Hf", 0.147, 0.9892, 0.9425], ["O", 0.1416, 0.2649, 0.8062], ["O", 0.9285, 0.5973, 0.8887], ["Hf", 0.5046, 0.335, 0.6536], ["Hf", 0.4101, 0.0279, 0.7033], ["Hf", 0.0067, 0.8619, 0.7623], ["O", 0.9817, 0.9857, 0.9616], ["O", 0.8281, 0.328, 0.675], ["N", 0.681, 0.0529, 0.8507], ["O", 0.0042, 0.5056, 0.6275], ["N", 0.5184, 0.9501, 0.6811], ["O", 0.6703, 0.3409, 0.9641], ["Hf", 0.8255, 0.9676, 0.7124], ["La", 0.2086, 0.1003, 0.8189], ["Hf", 0.946, 0.3124, 0.7067], ["O", 0.3428, 0.5495, 0.8488], ["O", 0.6799, 0.3352, 0.6297], ["N", 0.0282, 0.0219, 0.8516], ["Hf", 0.1432, 0.6901, 0.7081], ["La", 0.506, 0.6772, 0.928], ["Hf", 0.6671, 0.1296, 0.6577], ["O", 0.5719, 0.4752, 0.743], ["O", 0.6309, 0.7207, 0.8241], ["O", 0.7954, 0.3533, 0.7345], ["O", 0.6557, 0.0561, 0.7933], ["O", 0.3434, 0.263, 0.8572], ["N", 0.2231, 0.9357, 0.6833], ["La", 0.3545, 0.0924, 0.8851], ["La", 0.9264, 0.8206, 0.8799], ["O", 0.3404, 0.6884, 0.6273], ["O", 0.1745, 0.9078, 0.7866], ["Hf", 0.0561, 0.1875, 0.7655], ["O", 0.1701, 0.8309, 0.6287], ["O", 0.5288, 0.0368, 0.9041], ["O", 0.4872, 0.0168, 0.9634], ["O", 0.9859, 0.6503, 0.6793], ["La", 0.1602, 0.3015, 0.8795], ["La", 0.1376, 0.6798, 0.9292], ["O", 0.1639, 0.8433, 0.9638], ["Hf", 0.7731, 0.2185, 0.7645], ["N", 0.645, 0.836, 0.7312], ["O", 0.1538, 0.3197, 0.9575], ["N", 0.0729, 0.2461, 0.6854], ["La", 0.5986, 0.6649, 0.775], ["La", 0.1641, 0.476, 0.8141], ["Hf", 0.3479, 0.3214, 0.9383], ["O", 0.3685, 0.1982, 0.6281], ["O", 0.4809, 0.43, 0.7986], ["O", 0.856, 0.6763, 0.6314], ["O", 0.5163, 0.6603, 0.6793], ["La", 0.7295, 0.5096, 0.9263], ["La", 0.2683, 0.481, 0.6628], ["O", 0.4142, 0.0494, 0.8326], ["O", 0.3598, 0.4515, 0.9083], ["O", 0.2874, 0.698, 0.6792], ["O", 0.851, 0.8248, 0.6822], ["Hf", 0.6785, 0.6871, 0.6556], ["O", 0.9935, 0.4849, 0.9599], ["N", 0.8791, 0.151, 0.7379], ["O", 0.4236, 0.1209, 0.7407], ["O", 0.6017, 0.2517, 0.7864], ["O", 0.6639, 0.8237, 0.9628], ["N", 0.1022, 0.4985, 0.7161], ["O", 0.6913, 0.5102, 0.6736], ["O", 0.0321, 0.7325, 0.7362], ["Hf", 0.9739, 0.3201, 0.9371], ["O", 0.5096, 0.0072, 0.6279], ["O", 0.1312, 0.3141, 0.6278], ["N", 0.7864, 0.2839, 0.9092], ["O", 0.5335, 0.1946, 0.6783], ["O", 0.8443, 0.6672, 0.9587], ["Hf", 0.6147, 0.1723, 0.8259], ["O", 0.8169, 0.1575, 0.6274], ["La", 0.2191, 0.1715, 0.7057], ["Hf", 0.8898, 0.4088, 0.8751], ["Hf", 0.0355, 0.8516, 0.6571], ["O", 0.6815, 0.8188, 0.6286], ["O", 0.9469, 0.2969, 0.7858], ["Hf", 0.9759, 0.1481, 0.6486], ["O", 0.3271, 0.6734, 0.9563], ["O", 0.3044, 0.1514, 0.9645], ["O", 0.5288, 0.5106, 0.6302], ["O", 0.3715, 0.732, 0.7982], ["O", 0.3756, 0.354, 0.6796], ["O", 0.3476, 0.8336, 0.7284], ["O", 0.0055, 0.9922, 0.7321], ["Hf", 0.4829, 0.785, 0.7046], ["Hf", 0.4634, 0.3099, 0.7653], ["N", 0.1391, 0.8861, 0.9066], ["La", 0.7883, 0.5537, 0.7218], ["Hf", 0.8185, 0.9911, 0.9436], ["N", 0.0195, 0.0002, 0.6342], ["O", 0.9829, 0.0099, 0.7872]]}, "definitions": "The barrier for holes is the channel's valence edge less the insulator's, and that for electrons is the insulator's conduction edge less the channel's. By our own rule, the glass's valence edge passes over one filled level for every 20 anions, which in oxides usually puts it 0.2 to 0.7 eV under the highest, and with nitrogen can put it further. Its conduction edge passes over up to as many empty levels that are spread over fewer than ten atoms.", "run_times": ["r²SCAN and HSE06 on the channel's crystal (4 atoms): 11 s on 16 vCPUs (Intel Xeon).", "melt, quench and vibrations of the glass with PET-MAD, 6 runs (100 atoms): 1,857 to 4,046 s each on 4 vCPUs (AMD EPYC).", "r²SCAN relaxation of the glass in the DFT code, 6 runs (100 atoms): 203 to 809 s each on 16 vCPUs (Intel Xeon).", "levels of the glass in the DFT code, once with HSE06 and twice with dielectric-dependent PBE0, 6 runs (100 atoms): 715 to 841 s each on 16 vCPUs (Intel Xeon).", "melt and quench of the insulator on the channel with PET-MAD, 10 runs (282 atoms): 498 to 2,034 s each on 16 vCPUs (AMD EPYC, Intel Xeon).", "r²SCAN relaxation of the stack in the DFT code, 10 runs (372 atoms): 534 to 1,043 s each on 16 vCPUs (AMD EPYC, Intel Xeon)."]}